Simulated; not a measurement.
{"formula": "Sc3Ti2Zn3", "space_group": "Immm", "property": "magnetic ordering temperature, exchange couplings and magnons", "method": {"name": "r²SCAN linear response, with a classical Monte Carlo", "program": "The DFT code and UppASD 6.0.2"}, "notes": ["The spins are turned slightly, with all the electrons free to relax, and the energy is mapped on E = −Σ J e·e over pairs of unit vectors, so a positive J favours parallel spins.", "The model leaves out anisotropy, which can hold a collinear order against a small gain.", "The Curie–Weiss temperature is much rougher than an ordering temperature, and can have the wrong sign where couplings compete.", "A coupling's neighbours are the number of such pairs that an atom of its first site has, on average.", "The remaining notes are on the crystal's structure and ground state.", "r²SCAN can give a metal moments that are too large, or that the real one lacks, and can choose the wrong order."], "caution": "Some of these results are doubtful; see the notes after them.", "structure": {"cell": {"a": 3.251, "b": 4.662, "c": 19.304}, "sites": [["Sc", "2a", 0, 0, 0], ["Sc", "4j", 0.5, 0, 0.3737], ["Ti", "4i", 0, 0, 0.2361], ["Zn", "2c", 0.5, 0.5, 0], ["Zn", "4j", 0.5, 0, 0.1224]], "relaxed_in": "r²SCAN", "starting_structure": "a calculated one from the Alexandria database"}, "values": {"neel_temperature_K": null, "mean_field_temperature_K": null, "curie_weiss_temperature_K": -114, "model_keeps_the_order": false, "magnon_bandwidth_meV": null, "mean_spins_with_what_they_induce_μB": {"Ti": 0.64}, "chief_couplings": [{"pair": "Ti–Ti", "distance_Å": 2.89, "neighbours": 2, "spins": "opposed", "J_meV": -2.6}, {"pair": "Ti–Ti", "distance_Å": 2.89, "neighbours": 2, "spins": "parallel", "J_meV": 0.2}, {"pair": "Ti–Ti", "distance_Å": 3.25, "neighbours": 2, "spins": "opposed", "J_meV": -13.5}, {"pair": "Ti–Ti", "distance_Å": 4.66, "neighbours": 2, "spins": "parallel", "J_meV": 4.5}, {"pair": "Ti–Ti", "distance_Å": 5.43, "neighbours": 4, "spins": "half opposed", "J_meV": 0.36}, {"pair": "Ti–Ti", "distance_Å": 5.68, "neighbours": 4, "spins": "opposed", "J_meV": -0.37}, {"pair": "Ti–Ti", "distance_Å": 7.2, "neighbours": 2, "spins": "opposed", "J_meV": -1.4}, {"pair": "Ti–Ti", "distance_Å": 7.2, "neighbours": 2, "spins": "parallel", "J_meV": -0.5}, {"pair": "Ti–Ti", "distance_Å": 9.12, "neighbours": 1, "spins": "parallel", "J_meV": 1.7}, {"pair": "Ti–Ti", "distance_Å": 11.06, "neighbours": 8, "spins": "half opposed", "J_meV": -0.5}]}, "ground_state": {"method": "r²SCAN", "program": "dft", "energy_above_hull_meV_per_atom": 60, "magnetic_order": "antiferromagnetic", "kind_of_order_is_decided_in_this_method": null}, "notes_on_the_results": {"notes": ["With all its spins parallel, the crystal lies 8.0 meV per spin above this order in r²SCAN, which is far less than in the model. So its spins don't follow the model, and none of these values can be relied on.", "In this calculation it is a metal.", "All of one atom's couplings add up to: Ti +44.6 meV. In such a sum each counts as positive where it favours this order. The model fades them out between 12 and 24 Å, and each sum is of the faded ones, though the chief couplings are given whole. Pairs that the crystal's symmetry relates have different couplings in this order, which no Heisenberg model on a rigid lattice would give. One cause may be that the order strains the cell, so that the pairs' lengths differ from those listed by up to 0.03 Å. The couplings are therefore averaged, and then add up to: Ti +38.2 meV. In the model, parallel spins lie 34 meV per spin above this order, with the structure held.", "Cooled in UppASD, the model ends in a spiral or canted state, 1.2 meV per spin below this order. That gain is 6.1% of the cooled state's energy. In that state the Ti–Ti pairs at 3.25 Å that are opposed in this order have a mean cosine of −0.87, and the Ti–Ti pairs at 10.24 Å that are parallel in this order have a mean cosine of −1.00. That is for the averaged couplings. With those that were calculated, a small turn lowers this order's energy.", "In a classical Monte Carlo (UppASD) the cooled state orders at 87 K, against 157 K in mean field. Since that state isn't the collinear order that was calculated, neither of its temperatures is given as a value. Couplings from small turns may not hold so far from the calculated order, so they suggest only that turning some spins would lower it. In one direction its order has next to no stiffness, since its layers or chains are hardly coupled or since couplings cancel, and a lone layer or chain of such spins never quite orders. So the Monte Carlo's figure is only an estimate: the temperature at which the order spreads across the finite sample that was simulated, or across one of its layers. Whether and where the real crystal orders would depend on its anisotropy and on quantum fluctuations, which are left out.", "The response is on a k-mesh of 288 points, with a smearing of 0.1 eV.", "A metal's distant couplings converge slowly. In our test on 142 metals of up to 16 atoms, by the force theorem, a k-mesh 1.5 times as fine, with the couplings faded out by 36 Å, changed the mean-field temperature by a median 1%. It changed those stiffnesses and magnon speeds that we would give as values by a median 3%, and one in ten by over 14%, and it reversed the order's stability against small turns in 9 of the metals.", "The remaining notes are on the crystal's structure and ground state.", "Whether the kind of order is decided isn't given, since it didn't pass our checks.", "In its magnetic order, a distortion strains the crystal by up to 0.2% and shifts atoms by up to 0.02 Å, which is averaged out in the structure that is given."]}, "run_times": {"this_property": ["r²SCAN single point (16 atoms, 64 k-points, spin-polarised, light settings): 5 s on 16 vCPUs (AMD EPYC).", "r²SCAN single point with exchange couplings (16 atoms, 288 k-points, spin-polarised): 11 min on 16 vCPUs (Intel Xeon).", "UppASD, classical Heisenberg Monte Carlo temperature scan with the model's ground state (4 spins and 1,632 couplings per cell, supercells of some thousands of spins): 9.9 min on 2 vCPUs (AMD EPYC).", "Together these used 3.2 vCPU-hours."]}}